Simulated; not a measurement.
{"formula": "CaGe2", "space_group": "P-3m1", "property": "plasma frequency and Fermi velocity", "method": {"name": "r²SCAN", "program": "The DFT code and BoltzTraP2 26.3.1", "known_error": "In our tests on 28 metals, its plasma frequencies missed the measured ones by 13% in the median and were mostly too high, most of all in the magnets Fe and FeSn, at 1.7 and 2.6 times the measured."}, "notes": ["BoltzTraP2 interpolated the bands from 12729 irreducible k-points. The sums over the Fermi surface are at 300 K, without spin–orbit coupling. The plasma frequency is Drude's, unscreened. All electrons are taken to have one mean free path λ, which isn't calculated. Correlations that make electrons heavier are left out."], "values": {"plasma_frequency_eV": 1.53, "rms_fermi_velocity_1e5_m_per_s": 4.03, "resistivity_times_mean_free_path_1e-16_ohm_m2": 97.0, "lowest_plasma_frequency_eV": 1.5, "highest_plasma_frequency_eV": 1.57, "resistivity_times_mean_free_path_along_best_axis_1e-16_ohm_m2": 94.8, "resistivity_times_mean_free_path_along_worst_axis_1e-16_ohm_m2": 102}, "structure": {"cell": {"a": 3.986, "c": 20.63}, "sites": [["Ca", "2c", 0, 0, 0.1198], ["Ca", "2d", "1/3", "2/3", 0.3733], ["Ge", "2c", 0, 0, 0.2729], ["Ge", "2d", "1/3", "2/3", 0.2198], ["Ge", "2d", "1/3", "2/3", 0.5266], ["Ge", "2d", "1/3", "2/3", 0.9751]], "relaxed_in": "r²SCAN", "starting_structure": "a calculated one from the Open Quantum Materials Database"}, "ground_state": {"method": "r²SCAN", "program": "dft", "energy_above_hull_meV_per_atom": 0, "magnetic_order": "none"}, "notes_on_the_results": {"notes": ["The plasma frequency is 1.50 eV in the ab plane and 1.57 along c, with a root mean square of 1.53. On their own k-mesh, these sums have 0.13 states per eV and atom at the Fermi level.", "The resistivity times λ is 94.8 × 10⁻¹⁶ Ω m² in the ab plane and 102 along c, with a harmonic mean of 97.0."]}, "run_times": {"this_property": ["r²SCAN single point with band energies, 19 runs (12 atoms, 200 k-points): from 8 s (bands at 38 k-points) to 1.9 min (bands at 2,099 k-points) on 16 vCPUs (AMD EPYC), summing to 18 min.", "BoltzTraP2, band interpolation and Boltzmann transport, 5 runs (12 atoms, 6 bands): from 4 s (38 irreducible k-points) to 19 s (1,704 irreducible k-points) on 4 vCPUs (AMD EPYC), summing to 36 s.", "BoltzTraP2, band interpolation and Boltzmann transport, 2 runs (12 atoms, 6 bands): 80 s (4,197 irreducible k-points) and 12 min (12,729 irreducible k-points) on 32 vCPUs (AMD EPYC).", "Together these used 12 vCPU-hours."]}}